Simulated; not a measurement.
{"formula": "MgZr5Ni6", "space_group": "Immm", "property": "plasma frequency and Fermi velocity", "method": {"name": "r²SCAN", "program": "The DFT code and BoltzTraP2 26.3.1", "known_error": "In our tests on 28 metals, its plasma frequencies missed the measured ones by 13% in the median and were mostly too high, most of all in the magnets Fe and FeSn, at 1.7 and 2.6 times the measured."}, "notes": ["BoltzTraP2 interpolated the bands from 3306 irreducible k-points. The sums over the Fermi surface are at 300 K, without spin–orbit coupling. The plasma frequency is Drude's, unscreened. All electrons are taken to have one mean free path λ, which isn't calculated. Correlations that make electrons heavier are left out."], "structure": {"cell": {"a": 4.509, "b": 6.397, "c": 13.463}, "sites": [["Mg", "2a", 0, 0, 0], ["Zr", "2d", 0.5, 0, 0.5], ["Zr", "4i", 0, 0, 0.3286], ["Zr", "4j", 0.5, 0, 0.1518], ["Ni", "4h", 0, 0.2142, 0.5], ["Ni", "8l", 0, 0.2755, 0.183]], "relaxed_in": "r²SCAN", "starting_structure": "a calculated one from the Alexandria database"}, "values": {"plasma_frequency_eV": 3.19, "rms_fermi_velocity_1e5_m_per_s": 2.76, "resistivity_times_mean_free_path_1e-16_ohm_m2": 14.7, "lowest_plasma_frequency_eV": 2.62, "highest_plasma_frequency_eV": 3.47, "resistivity_times_mean_free_path_along_best_axis_1e-16_ohm_m2": 12.5, "resistivity_times_mean_free_path_along_worst_axis_1e-16_ohm_m2": 21.0}, "ground_state": {"method": "r²SCAN", "program": "dft", "energy_above_hull_meV_per_atom": 86, "magnetic_order": "none"}, "notes_on_the_results": {"notes": ["The plasma frequency is 3.47 eV along a, 3.41 along b and 2.62 along c, with a root mean square of 3.19. On their own k-mesh, these sums have 0.83 states per eV and atom at the Fermi level.", "The resistivity times λ is 12.5 × 10⁻¹⁶ Ω m² along a, 13.2 along b and 21.0 along c, with a harmonic mean of 14.7."]}, "run_times": {"this_property": ["r²SCAN single point with band energies, 13 runs (12 atoms, 240 k-points): from 13 s (bands at 77 k-points) to 49 s (bands at 826 k-points) on 16 vCPUs, summing to 4.9 min.", "BoltzTraP2, band interpolation and Boltzmann transport, 4 runs (12 atoms, 8 bands): from 3 s (77 irreducible k-points) to 10 s (1,178 irreducible k-points) on 4 vCPUs (AMD EPYC), summing to 19 s.", "BoltzTraP2, band interpolation and Boltzmann transport (12 atoms, 8 bands, 3,306 irreducible k-points): 35 s on 32 vCPUs (AMD EPYC).", "Together these used 99 vCPU-minutes."]}}